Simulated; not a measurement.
{"formula": "MnRhAs2", "space_group": "P-3m1", "property": "band gap", "method": {"name": "HSE06, without phonons or spin–orbit coupling", "program": "dft", "known_error": "In our tests HSE06 closed several narrow gaps, of up to 0.3 eV, and an optical one of 0.75 eV. A zero can also be false where the real crystal has a lower symmetry."}, "notes": ["The run keeps the crystal's symmetry, so it could miss a gap that needs orbitals or charges to order.", "The remaining notes are on the crystal's structure and ground state.", "r²SCAN can give a metal moments that are too large, or that the real one lacks, and can choose the wrong order."], "caution": "The crystal's structure or ground state is in some doubt; see the notes after the results.", "values": {"band_gap_eV": 0.0}, "structure": {"cell": {"a": 3.823, "c": 5.393}, "sites": [["Mn", "1a", 0, 0, 0], ["Rh", "1b", 0, 0, 0.5], ["As", "2d", "1/3", "2/3", 0.2717]], "relaxed_in": "r²SCAN", "starting_structure": "a calculated one from the Open Quantum Materials Database"}, "ground_state": {"method": "r²SCAN", "program": "dft", "energy_above_hull_meV_per_atom": 57, "band_gap_eV": 0.0, "magnetic_order": "ferromagnetic", "kind_of_order_is_decided_in_this_method": false}, "notes_on_the_results": {"notes": ["Neither spin has a gap at the Fermi level in HSE06.", "The remaining notes are on the crystal's structure and ground state.", "The crystal's relaxation moved far from the starting structure.", "The crystal's relaxation began in space group P2_1/m with 8 atoms in the primitive cell, and ended within 0.03 Å of the higher symmetry of space group P-3m1.", "The magnetic order is undecided, since the lowest states are too close to rank with confidence."]}, "run_times": {"this_property": ["HSE06 single point with band energies (4 atoms, 240 k-points, bands at 6 k-points, spin-polarised): 31 s on 16 vCPUs (AMD EPYC).", "HSE06 single point (4 atoms, 240 k-points, spin-polarised): 17 s on 16 vCPUs (AMD EPYC).", "Together these used 13 vCPU-minutes."]}}